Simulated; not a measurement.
{"formula": "CuInO2", "space_group": "R-3m", "property": "the electronic and static permittivities, Born charges and optical vibrations at Γ", "method": {"name": "the dielectric response, starting from the crystal as relaxed in r²SCANh", "program": "our DFT code", "run_in": "r²SCANh", "as_run": ["Our DFT code calculated the response to a field and the vibrations at Γ by perturbation theory in r²SCANh, for the relaxed crystal."], "by_quantity": ["birefringence: r²SCANh, of the electrons alone, at long wavelengths; in size", "refractive index: r²SCANh, of the electrons alone, at long wavelengths"], "in_general": "Perturbation theory gives the electronic permittivity and, except in most magnets, the Born charges. Where it can't take the ground state's functional, another stands in. Harmonic vibrations give the ions' part. Against measurements, r²SCAN's electronic permittivity was typically 5% off (HSE06's 2%), at worst 31% high or 66% low, and the top frequency 3%. Across 120 crystals, r²SCAN's static permittivity was typically 4% off below 20, and 21% above. Our DFT code gives the electrons' response and force constants. A repeat uses VASP. Our own scripts take slopes where runs give only forces or Berry phases, impose symmetry and sum rules, find the modes, and apply Gonze and Lee's formulas."}, "notes": ["Our DFT code calculated the response to a field and the vibrations at Γ by perturbation theory in r²SCANh, for the relaxed crystal."], "structure": {"cell": {"a": 3.297, "c": 17.292}, "sites": [["Cu", "3a", 0, 0, 0], ["In", "3b", 0, 0, 0.5], ["O", "6c", 0, 0, 0.1057]], "relaxed_in": "r²SCANh", "starting_structure": "a measured one from the Crystallography Open Database"}, "values": {"electronic_permittivity": 4.57, "static_permittivity": 7.8, "refractive_index": 2.139, "birefringence": 0.195, "lowest_optical_vibration_at_Γ_in_cm⁻¹": 128, "highest_vibration_at_Γ_without_the_longitudinal_shift_in_cm⁻¹": 685, "highest_vibration_at_Γ_with_the_longitudinal_shift_in_cm⁻¹": 731}, "notes_on_the_results": {"notes": ["Electronic permittivity ε∞, with the ions held: 4.85 in the plane of a and b and 4.03 along c, with a mean of 4.57. Well below the gap and above the vibrations, the mean gives a refractive index of 2.139, and the birefringence is 0.195, with the lower index for a field along c.", "Born charges in e, as means over directions: Cu +0.70 (principal values +0.28, +0.28 and +1.55), In +3.27 (principal values +2.77, +3.52 and +3.52), O −1.98.", "Static permittivity, with the ions free and the cell held: 8.53 in the plane of a and b and 6.21 along c, with a mean of 7.76. Of the 3.18 that the ions add to the mean, 2.28 comes from the vibration at 383 cm⁻¹ (kinetic energy 83% O and 15% In) and 0.49 from that at 624 cm⁻¹ (77% O and 21% Cu). The lowest vibration that adds 0.1 or more is at 128 cm⁻¹ (68% Cu and 30% In), and adds 0.18. The polar vibrations' mean frequency, weighted by what each adds and taken over inverse squares, is 322 cm⁻¹.", "Optical vibrations at Γ, without the longitudinal shift, in cm⁻¹: 128* (×2), 277*, 351 (×2), 383* (×2), 624*, 685. Those marked * are infrared-active. The lowest one's kinetic energy is 68% Cu and 30% In, and the highest one's 100% O. With the field that a long polar wave brings, the highest frequency in any direction is 731 cm⁻¹, and that vibration's kinetic energy is 81% O and 15% Cu."]}, "run_times": {"this_calculation": ["Our DFT code, r²SCANh DFPT Γ-point phonons with their ground state (4 atoms, 500 k-points): 2.5 min on 16 vCPUs (AMD EPYC).", "Our DFT code, r²SCANh single point (4 atoms, 196 k-points): 26 s on 16 vCPUs (AMD EPYC).", "Our DFT code, r²SCANh DFPT permittivity and Born charges with their ground state (4 atoms, 196 k-points): 83 s on 16 vCPUs (AMD EPYC).", "Together these used 69 vCPU-minutes."]}}